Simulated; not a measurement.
{"formula": "Nb2CAs", "space_group": "P6_3/mmc", "property": "sound speeds, the Debye temperature, and rough estimates of the thermal conductivity", "method": {"name": "Christoffel's equation for sound, starting from the crystal as relaxed in vdW-DF2", "program": "VASP 6.6.1", "run_in": "vdW-DF2", "by_quantity": ["Debye temperature, longitudinal speed of sound, transverse speed of sound: vdW-DF2, from the elastic constants"], "in_general": "The elastic constants, from strained cells in the ground state's own method, give the speeds and the Debye temperature. Cahill's model gives the conductivity of a glass, and Slack's formula a rough one for the crystal, with no scattering calculated and the anharmonicity guessed from Poisson's ratio. In our test on 51 measured crystals, with r²SCAN's elastic constants, Slack's was typically off by a factor of 2.6, either way. The ground state's own program gives the stresses. Our own scripts fit the elastic constants to them, and apply the published formulas."}, "values": {"longitudinal_sound_speed_of_a_polycrystal_in_km/s": 6.41, "shear_sound_speed_of_a_polycrystal_in_km/s": 3.7, "Debye_mean_of_the_sound_speeds_in_km/s": 4.09, "highest_sound_speed_in_any_direction_in_km/s": 6.69, "lowest_sound_speed_in_any_direction_in_km/s": 3.36, "acoustic_impedance_of_a_polycrystal_in_MRayl": 46.7, "Debye_temperature_from_the_elastic_constants_in_K": 488, "least_lattice_thermal_conductivity_at_300_K_by_Cahill's_model_in_W/(m_K)": 1.05, "lattice_thermal_conductivity_at_300_K_by_Slack's_formula_in_W/(m_K)": null}, "structure": {"cell": {"a": 3.434, "c": 12.156}, "sites": [["Nb", "4f", "1/3", "2/3", 0.5927], ["C", "2a", 0, 0, 0], ["As", "2c", "1/3", "2/3", 0.25]], "relaxed_in": "vdW-DF2", "starting_structure": "a calculated one from the Materials Project"}, "notes_on_the_results": {"notes": ["Sound, from the elastic constants by VASP's vdW-DF2: in a polycrystal 6.41 km/s lengthwise and 3.70 in shear, from a bulk modulus of 167 GPa, a shear modulus of 99.7 GPa and a density of 7.30 g/cm³. Its acoustic impedance is 46.7 MRayl.", "The three waves' speeds in km/s are 6.12, 4.16 and 3.47 along a; 6.32, 4.16 and 4.16 along c. Over all directions they range from 3.36 to 6.69.", "Debye temperature: 488 K, from a mean speed of 4.09 km/s, which is over the single crystal's directions and weights the slowest waves most.", "Cahill's model gives 1.05 W/(m K) at 300 K for the conductivity that its lattice would have as a glass, which is roughly the least that it could have.", "In vdW-DF2 it is a metal, whose electrons carry and scatter heat, so Slack's estimate is left out."]}, "run_times": {"this_calculation": ["The learned potential PET-OMat, finite-difference Hessian to precondition DFT's relaxation, 4 runs (8 atoms): 10 to 11 s each on 4 vCPUs (AMD EPYC), summing to 41 s.", "VASP, vdW-DF2 relaxation in a fixed cell for the elastic constants, 4 runs (8 atoms, 2,400 k-points): from 3.1 min (2 steps) to 70 min (4 steps) on 16 vCPUs, summing to 2.4 h.", "Together these used 38 vCPU-hours."]}}